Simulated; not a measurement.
{"series": "Selective deposition: H₂ [hydrogen] on what each precursor leaves on a disordered RuO₂ layer on Ru(0001), with 3.8 OH per nm² (a model of ruthenium's native oxide)", "what_changes": "the precursor", "about": "These values are gathered from the members' own records, and the series may have further members that aren't given here. A pair of members is compared in the methods that have both. The methods disagree on it if two put it in opposite orders, each by more than any stated margin, and it's otherwise too close to tell if one is within that margin. Signs are counted likewise. A percentage is null where the mean size is within the margin. Agreement between methods doesn't show that they're right.", "quantities": [{"quantity": "the whole molecule's adsorption energy, in eV", "methods_and_checks": ["Plane-wave PAW DFT on slabs in the DFT code. Learned potentials proposed the structures, r²SCAN+rVV10 converged them, and any other method is a single point on those. Energies have no zero-point terms. The fastest of the searched reactions is taken for each member, by transition-state theory at 250 °C and 10 Pa, so its sort can change along the series. No rate can exceed the gas's collisions with a site. A star marks what is bound to the surface, and an amorphous face is one small patch, whose sites may not be typical. A product can fall back until its by-product leaves, or until a further step uses it up, which is assumed to take a second. An H atom that splits off an arriving molecule on a metal is assumed not to return. This method's transition states missed our check against measurements: r²SCAN+rVV10 put 18 of 19, mostly of small molecules on silicon and metals, lower against the gas than experiments do, and was off by 0.38 eV on average (76% of their mean size, or 3.7 decades in a rate at 250 °C), and rev-vdW-DF2 by 0.30 eV (59%). A second check judged r²SCAN+rVV10's mean errors by pass marks that we fixed beforehand. Its measurements are mostly of small molecules, and its desorptions mostly of weakly bound ones, near 200 K. The 55 free-energy barriers to desorption from metals were 22% off, mostly too high, which passes, but is no better than guessing one value for all (rev-vdW-DF2 was 30% off, mostly too low, and misses). Without Au and Ag r²SCAN+rVV10's error is 32%, which would miss. The 31 on bare oxides and graphite were 18% off, which passes (rev-vdW-DF2 was 29% off, and misses). The 20 prefactors of desorption were 1.5 decades off, mostly too high, which only just passes, but is no better than guessing one value for all. The 16 free-energy barriers to a first reaction on metals were 26% off, mostly too low, which misses (rev-vdW-DF2 was 26% off, mostly too low, and misses). The 14 free-energy barriers to a layer's decomposition on metals were 51% off, mostly too high, which misses, and is no better than guessing one value for all (rev-vdW-DF2 was 50% off, and misses). The worst was four times too high, in a perfect layer that left its fragments no free site, and 3 more layers gave no value. The 10 chances that a precursor reacts at a collision were 4.2 decades off, too high in 8, which misses, and is no better than guessing one value for all (rev-vdW-DF2 was 4.0 decades off, too high in 8, and misses). About half of those references are our estimates from the dose that saturates a face, whereas the calculation is for its best site. The 12 chances that H₂ or CH₄ reacts at a collision with a metal were 1.6 decades off, too high in 12, which passes (rev-vdW-DF2 was 1.0 decades off, too high in 10, and passes). The 43 full layers' densities were 27% off, which misses. On metals the outcome was right for 42 of 43 molecules that react on heating, and 18 of 27 that leave whole, which misses. Another 5 of its slowest cases hadn't ended. No rate was checked for a precursor of Mo, Ru or Hf, on a native oxide, or for any precursor on a layer. These are calculated steps on ideal slabs, and no forecast of whether or where a film grows, even where the methods agree. A rule that we built on such steps called 22 of 50 published cases of selective deposition rightly (44%), where always saying “no selectivity” gets 25."], "members": [{"member": "CoCp(CO)₂ [dicarbonyl(cyclopentadienyl)cobalt]", "note": "The fragment is taken as given. By r²SCAN+rVV10 at 250 °C and 10 Pa it forms at 10^3.9 s⁻¹ for each site.", "r²SCAN+rVV10": -0.2, "rev-vdW-DF2": -0.1, "optB88-vdW": -0.11}, {"member": "CoCp₂ [bis(cyclopentadienyl)cobalt]", "note": "The fragment is taken as given. By r²SCAN+rVV10 at 250 °C and 10 Pa it forms at 10^0.4 s⁻¹ for each site. That first reaction has doubts of its own.", "r²SCAN+rVV10": -0.07, "rev-vdW-DF2": -0.07, "optB88-vdW": -0.09}, {"member": "Mo(NMe₂)₄ [tetrakis(dimethylamido)molybdenum]", "note": "The fragment is taken as given. By r²SCAN+rVV10 at 250 °C and 10 Pa it forms at 10^4.1 s⁻¹ for each site. That first reaction has doubts of its own.", "r²SCAN+rVV10": -0.09, "rev-vdW-DF2": -0.23, "optB88-vdW": -0.23}, {"member": "Mo(NtBu)₂(NMe₂)₂ [bis(tert-butylimido)bis(dimethylamido)molybdenum]", "note": "The fragment is taken as given. By r²SCAN+rVV10 at 250 °C and 10 Pa it forms at 10^4.1 s⁻¹ for each site. That first reaction has doubts of its own.", "r²SCAN+rVV10": -0.05, "rev-vdW-DF2": -0.04, "optB88-vdW": -0.06}, {"member": "MoCl₅ [molybdenum pentachloride]", "note": "The fragment is taken as given. By r²SCAN+rVV10 at 250 °C and 10 Pa it forms at 10^4.1 s⁻¹ for each site, and falls back at 10^7.6 s⁻¹. That first reaction has doubts of its own.", "r²SCAN+rVV10": -0.06, "rev-vdW-DF2": -0.05, "optB88-vdW": -0.07}, {"member": "MoF₆ [molybdenum hexafluoride]", "note": "The fragment is taken as given. By r²SCAN+rVV10 at 250 °C and 10 Pa it forms at 10^4.2 s⁻¹ for each site. That first reaction has doubts of its own.", "r²SCAN+rVV10": -0.16, "rev-vdW-DF2": -0.13, "optB88-vdW": -0.15}, {"member": "MoOCl₄ [tetrachlorooxomolybdenum]", "note": "The fragment is taken as given. By r²SCAN+rVV10 at 250 °C and 10 Pa it forms at 10^4.1 s⁻¹ for each site.", "r²SCAN+rVV10": -0.13, "rev-vdW-DF2": -0.09, "optB88-vdW": -0.11}, {"member": "MoOF₄ [tetrafluorooxomolybdenum]", "note": "The fragment is taken as given. By r²SCAN+rVV10 at 250 °C and 10 Pa it forms at 10^3.6 s⁻¹ for each site.", "r²SCAN+rVV10": -0.11, "rev-vdW-DF2": -0.08, "optB88-vdW": -0.12}, {"member": "MoO₂Br₂ [dibromodioxomolybdenum]", "note": "The fragment is taken as given. By r²SCAN+rVV10 at 250 °C and 10 Pa it forms at 10^0.3 s⁻¹ for each site.", "r²SCAN+rVV10": -0.1, "rev-vdW-DF2": -0.1, "optB88-vdW": -0.12}, {"member": "Ru(EtCp)₂ [bis(ethylcyclopentadienyl)ruthenium]", "note": "The fragment is taken as given. By r²SCAN+rVV10 at 250 °C and 10 Pa it forms at 10^3.5 s⁻¹ for each site, and falls back at 10^0.3 s⁻¹. That first reaction has doubts of its own.", "r²SCAN+rVV10": -0.06, "rev-vdW-DF2": -0.06, "optB88-vdW": -0.08}, {"member": "Ru(acac)₃ [tris(acetylacetonato)ruthenium]", "note": "The fragment is taken as given. By r²SCAN+rVV10 at 250 °C and 10 Pa it forms at 10^0.2 s⁻¹ for each site.", "r²SCAN+rVV10": -0.21, "rev-vdW-DF2": -0.1, "optB88-vdW": -0.11}, {"member": "Ru(chd)(CO)₃ [tricarbonyl(1,3-cyclohexadiene)ruthenium]", "note": "The fragment is taken as given. By r²SCAN+rVV10 at 250 °C and 10 Pa it forms at 10^-0.7 s⁻¹ for each site. That first reaction has doubts of its own.", "r²SCAN+rVV10": -0.25, "rev-vdW-DF2": -0.13, "optB88-vdW": -0.14}, {"member": "Ru(cymene)(chd) [(1,3-cyclohexadiene)(p-cymene)ruthenium]", "note": "In r²SCAN+rVV10 the sizes of the face's moments grow by 2 μB in all under the bound molecule, and the binding includes that change. The fragment is taken as given. By r²SCAN+rVV10 at 250 °C and 10 Pa it forms at 10^4.1 s⁻¹ for each site.", "r²SCAN+rVV10": -0.16, "rev-vdW-DF2": -0.02, "optB88-vdW": -0.09}, {"member": "RuCpEt(CO)₂ [dicarbonyl(cyclopentadienyl)(ethyl)ruthenium]", "note": "The fragment is taken as given. By r²SCAN+rVV10 at 250 °C and 10 Pa it forms at 10^2.2 s⁻¹ for each site, and falls back at 10^1.4 s⁻¹.", "r²SCAN+rVV10": -0.03, "rev-vdW-DF2": -0.03, "optB88-vdW": -0.04}, {"member": "RuCp₂ [bis(cyclopentadienyl)ruthenium]", "note": "The fragment is taken as given. By r²SCAN+rVV10 at 250 °C and 10 Pa it forms at 10^-4.2 s⁻¹ for each site.", "r²SCAN+rVV10": -0.1, "rev-vdW-DF2": -0.1, "optB88-vdW": -0.12}, {"member": "RuO₄ [ruthenium tetroxide]", "note": "The fragment is taken as given. By r²SCAN+rVV10 at 250 °C and 10 Pa it forms at 10^4.3 s⁻¹ for each site, and falls back at 10^2.5 s⁻¹.", "r²SCAN+rVV10": -0.14, "rev-vdW-DF2": 0.02, "optB88-vdW": 0.01}, {"member": "WF₆ [tungsten hexafluoride]", "note": "The fragment is taken as given. By r²SCAN+rVV10 at 250 °C and 10 Pa it forms at 10^4.1 s⁻¹ for each site. That first reaction has doubts of its own.", "r²SCAN+rVV10": -0.09, "rev-vdW-DF2": -0.07, "optB88-vdW": -0.09}]}, {"quantity": "the energy of the fastest reaction's top, from the reactants, in eV"}, {"quantity": "the fastest reaction's barrier from the bound molecule, in eV"}, {"quantity": "the fastest reaction's effective free-energy barrier G at 250 °C and 10 Pa, in eV, such that its rate for a site is (kT/h) exp(−G/kT)"}]}